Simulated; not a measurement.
{"property": "core-level binding energies and their shifts (XPS)", "surface": "TiN(111), with a full layer of O in the places of the next N, and H on one O in three", "species": "IMe (1,3-dimethylimidazol-2-ylidene), after a reaction on the surface. It has become C5H9N2 (with H from the slab, with no bond to the surface). Within the slab 1 O–H bond opened.", "structure_from": "r²SCAN+rVV10 in our DFT code relaxed it, after a search with a learned potential. That search was for the whole adsorbate and met this product on the way, so other products may lie lower, and the barrier to it wasn't calculated. In that functional it lies at -1.90 eV from the clean slab and the free adsorbate.", "series": ["Core levels of the products of the adsorption of IMe on the metals, nitrides and oxides that meet in selective deposition, changing the surface", "Core levels of the products of the adsorption of IMe on TiN(111), changing how the surface is ended"], "slab": "The slab was cut from the bulk crystal, with 7 atomic layers, of which 4 are Ti. The lowest 3 are held at the bulk's places. A held layer of O covers its back. Here its cell has 48 Ti, 38 N, 24 O, 12 H and 5 C in all, on 0.93 nm², which makes 1.08 of the added species per nm². The full, ordered layer is an idealised ending.", "definition": "A binding energy is the energy that takes one electron out of that atom's core shell, with the other electrons relaxed and the nuclei held, as in the main line of an X-ray photoelectron spectrum (XPS). It counts from the Fermi level. For a shift from a gas, the clean face's work function is added. A shift is this line less the other, so that a positive one is a higher binding energy. Its initial-state part is the change in the depth of the shell's Kohn–Sham level without a hole, and its final-state part is the rest, which is negative where the hole is better screened. Satellites, multiplets and vibrations are left out.", "method": "Plane-wave PAW DFT in VASP 6.6.1, in r²SCAN, RPBE and PBEsol, all on that one structure, with a cutoff of 450 eV, real-space projectors, Gaussian smearing of 0.15 eV, a shifted 3×3 mesh, and the Coulomb kernel cut off across the vacuum. The PAW files are Ti_sv, N_GW, O, H and C. Each energy is the difference of two self-consistent total energies, with and without the hole (ΔSCF). The hole is spherical and has no spin, and the rest of the core is frozen. The runs have no spin. The electron goes to the Fermi level. Our own classical correction, for a charge and its mirror image with the calculated dipole, takes out the repulsion of the hole's periodic images. Charges are Bader's, from critic2, and count the hole's own. They're only a rough guide to a shift, since a hole makes its atom's basin swell, and the border between two atoms of one element moves easily. So a species' gain of Bader electrons overstates what the hole draws from the slab, most of all where its atom is bonded to the surface. A bond here is a distance within about 0.4 Å of the sum of two covalent radii.", "scale": "The calculation gives only differences, so each functional is made to match one measured line of each element, which no shift depends on: N 1s at 405.52 eV in NH3 gas (as given by Jana and Herbert, 2023); C 1s at 290.84 eV in CH4 gas (as given by Wang and Chong, 2025); O 1s at 539.9 eV in H2O gas (as given by Ozaki et al., 2016); Ti 2p3/2 at 453.8 eV from the Fermi level in titanium (as given by the X-Ray Data Booklet).", "known_errors": "Our lab check was on faces of metals, clean and with atoms or small molecules. r²SCAN missed 19 measured shifts of the substrate's own top atoms by 0.07 eV on average, or 20% of their mean size (RPBE by 0.06 eV and PBEsol by 0.06 eV), and by 0.1 at most, and had the right sign in 15 of the 15 of 0.2 eV or more. It missed 34 binding energies by 0.20 eV on average, or 0.05% (RPBE by 0.26 eV and PBEsol by 0.27 eV), and by 0.7 at most. In a change of those from one species or surface to another it missed by 0.29 eV, or 23% of the changes' mean size. That met our own marks. It had no case like this one, with such a species on this sort of substrate, so these values' errors may be larger. The scale of Ti is set in a metallic crystal, and carries over to other materials less well. On such scales r²SCAN's binding energies of gases were off from measurements by -0.1 to +0.1 eV for Sn, -1.2 to -0.3 eV for Ti, -1.1 to -0.3 eV for Cr, +0.3 to +0.4 eV for Fe and +0.2 to +0.9 eV for Co (at most 0.3%), and no other element was tested. A distance between such a line and another element's has that error too, and shifts between like compounds should be surer. On the molecules by which we chose the PAW files, r²SCAN's shifts differed on average from those of all-electron PySCF, whose whole core relaxes, by 0.04 eV for N (1%; 8 molecules; 0.02 eV in the final-state part alone), 0.05 eV for C (1%; 10 molecules; 0.03 eV in the final-state part alone), 0.03 eV for O (2%; 8 molecules; 0.05 eV in the final-state part alone) and 0.09 eV for Ti (3%; 3 molecules; 0.10 eV in the final-state part alone). In tests on Al, Cu or Ru, a line moved by 0.02 eV on average and 0.07 at most with the holes twice as far apart, at the same coverage (6 holes, in PBEsol); by 0.01 eV on average and 0.02 at most with a finer k-mesh (6 holes, in PBEsol); by 0.04 eV on average and 0.14 at most with a cutoff of 600 eV and exact projectors (6 holes, in r²SCAN). At the top of a tall species the holes' distance moved one by 0.11 eV. No thicker slab of a metal was tested. No shift of a surface species from a free molecule was checked against measurements, and such a one also has the error of the face's vacuum level. The lines are for this coverage, and include the field of the species in the other cells. In three PBEsol tests outside metals, a quarter of the coverage moved a line by 0.14 to 0.37 eV, or 14 to 27% of the species' change to the vacuum level. A line also depends on its structure: bonds 0.02 Å shorter moved one molecule's Hf 4f by 0.22 eV.", "substrate": {"about": "Its own lines are of a hole in a supercell of 128 atoms of the bulk crystal, at the slab's calculated lattice. The scales' crystals have lattices of their own, so even a pure metal's line can differ a little from the one that sets its scale.", "binding_energy_eV": {"Ti 2p3/2": {"r²SCAN": 454.73, "RPBE": 454.75, "PBEsol": 454.76}, "N 1s": {"r²SCAN": 397.22, "RPBE": 397.22, "PBEsol": 397.43}}, "clean_face's_work_function_eV": {"r²SCAN": 3.48, "RPBE": 3.35, "PBEsol": 3.56}, "work_function_with_the_species_in_r²SCAN_eV": 1.6}, "lines": [{"line": "N 1s", "atom": "N1", "which_is": "N in C5H9N2 (which has no bond to the surface), bonded to 3 C", "atoms_like_it_with_itself": 2, "bond_lengths_ang": {"C": [1.33, 1.37, 1.45]}, "height_over_the_clean_face's_outermost_heavy_atom_ang": 2.5, "doubt": "With a hole in every cell the work function is under 2 eV, so the species probably draws too many electrons. In one such test, putting the holes twice as far apart cut those by 30%, and the line by 0.11 eV. The hole draws much of an electron from the slab, although its species has no bond to the surface. That state may be weak in a spectrum, whose main line would then lie higher.", "binding_energy_eV": {"r²SCAN": 401.99, "RPBE": 401.81, "PBEsol": 401.98}, "shifts": [{"from": "the substrate's own line", "eV": {"r²SCAN": 4.77, "RPBE": 4.59, "PBEsol": 4.55}, "initial-state_part_in_r²SCAN_eV": 4.04, "final-state_part_in_r²SCAN_eV": 0.73}, {"from": "free IMe's N bonded to 3 C", "eV": {"r²SCAN": -0.33, "RPBE": -0.57, "PBEsol": -0.43}, "initial-state_part_in_r²SCAN_eV": 2.67, "final-state_part_in_r²SCAN_eV": -3.0}], "in_r²SCAN": {"bader_charge_without_and_with_the_hole_e": [-1.32, -1.22], "species'_gain_of_bader_electrons_with_the_hole": 0.97, "correction_for_the_hole's_images_already_included_eV": 0.0}}, {"line": "C 1s", "atom": "C2", "which_is": "C in C5H9N2 (which has no bond to the surface), bonded to H and 2 N", "atoms_like_it_with_itself": 1, "bond_lengths_ang": {"H": [1.08], "N": [1.33, 1.33]}, "height_over_the_clean_face's_outermost_heavy_atom_ang": 2.5, "doubt": "The hole draws much of an electron from the slab, although its species has no bond to the surface. That state may be weak in a spectrum, whose main line would then lie higher.", "binding_energy_eV": {"r²SCAN": 286.98, "RPBE": 286.79, "PBEsol": 286.95}, "shifts": [{"from": "free IMe's C bonded to 2 N", "eV": {"r²SCAN": 0.41, "RPBE": 0.19, "PBEsol": 0.32}, "initial-state_part_in_r²SCAN_eV": 3.86, "final-state_part_in_r²SCAN_eV": -3.45}], "in_r²SCAN": {"bader_charge_without_and_with_the_hole_e": [1.09, -0.28], "species'_gain_of_bader_electrons_with_the_hole": 1.06, "correction_for_the_hole's_images_already_included_eV": -0.01}}, {"line": "C 1s", "atom": "C3", "which_is": "C in C5H9N2 (which has no bond to the surface), bonded to 3 H and N", "atoms_like_it_with_itself": 2, "bond_lengths_ang": {"H": [1.09, 1.09, 1.09], "N": [1.45]}, "height_over_the_clean_face's_outermost_heavy_atom_ang": 2.5, "doubt": "With a hole in every cell the work function is under 2 eV, so the species probably draws too many electrons. In one such test, putting the holes twice as far apart cut those by 30%, and the line by 0.11 eV. The hole draws much of an electron from the slab, although its species has no bond to the surface. That state may be weak in a spectrum, whose main line would then lie higher.", "binding_energy_eV": {"r²SCAN": 287.77, "RPBE": 287.52, "PBEsol": 287.58}, "shifts": [{"from": "free IMe's C bonded to 3 H and N", "eV": {"r²SCAN": -0.51, "RPBE": -0.8, "PBEsol": -0.59}, "initial-state_part_in_r²SCAN_eV": 1.61, "final-state_part_in_r²SCAN_eV": -2.12}], "in_r²SCAN": {"bader_charge_without_and_with_the_hole_e": [0.33, -0.8], "species'_gain_of_bader_electrons_with_the_hole": 0.76, "correction_for_the_hole's_images_already_included_eV": -0.01}}, {"line": "C 1s", "atom": "C4", "which_is": "C in C5H9N2 (which has no bond to the surface), bonded to H, C and N", "atoms_like_it_with_itself": 2, "bond_lengths_ang": {"H": [1.08], "C": [1.36], "N": [1.37]}, "height_over_the_clean_face's_outermost_heavy_atom_ang": 2.6, "doubt": "With a hole in every cell the work function is under 2 eV, so the species probably draws too many electrons. In one such test, putting the holes twice as far apart cut those by 30%, and the line by 0.11 eV. The hole draws much of an electron from the slab, although its species has no bond to the surface. That state may be weak in a spectrum, whose main line would then lie higher.", "binding_energy_eV": {"r²SCAN": 286.63, "RPBE": 286.45, "PBEsol": 286.57}, "shifts": [{"from": "free IMe's C bonded to H, C and N", "eV": {"r²SCAN": -0.78, "RPBE": -0.98, "PBEsol": -0.84}, "initial-state_part_in_r²SCAN_eV": 2.01, "final-state_part_in_r²SCAN_eV": -2.79}], "in_r²SCAN": {"bader_charge_without_and_with_the_hole_e": [0.37, -0.8], "species'_gain_of_bader_electrons_with_the_hole": 0.93, "correction_for_the_hole's_images_already_included_eV": 0.0}}, {"line": "O 1s", "atom": "O5", "which_is": "surface O bonded to 3 Ti", "atoms_like_it_with_itself": 1, "bond_lengths_ang": {"Ti": [1.98, 1.98, 1.98]}, "height_over_the_clean_face's_outermost_heavy_atom_ang": -0.1, "doubt": "With a hole in every cell the work function is under 2 eV, so the species probably draws too many electrons. In one such test, putting the holes twice as far apart cut those by 30%, and the line by 0.11 eV.", "binding_energy_eV": {"r²SCAN": 530.11, "RPBE": 529.99, "PBEsol": 530.2}, "in_r²SCAN": {"bader_charge_without_and_with_the_hole_e": [-1.23, -0.81], "correction_for_the_hole's_images_already_included_eV": 0.0}}], "agreement_of_the_functionals": {"shifts_whose_sign_they_agree_on": 5, "shifts_whose_sign_they_disagree_on": 0, "their_mean_span": "0.24 eV, or 17% of the shifts' mean size"}, "clean_face's_top_atoms'_binding_energies_in_r²SCAN_eV": ["O bonded to H and 3 Ti, 0.0 Å deep: 532.67", "N bonded to 6 Ti, 2.3 Å deep: 397.35", "O bonded to 3 Ti, 0.1 Å deep: 530.14"], "structure": {"about": "In Å, with z along the outward normal. The atoms with lines are numbered, and the rest of the species and the slab's nearest atoms follow.", "cell_ang": [[10.347, 0.0, 0.0], [-5.174, 8.961, 0.0], [0.0, 0.0, 23.0]], "atoms": ["N1 0.00 0.00 0.00", "C2 0.59 -1.19 -0.06", "C3 -1.44 0.22 -0.01", "C4 0.97 0.97 0.07", "O5 1.40 0.09 -2.68", "H 0.10 -2.13 -0.21", "C 2.90 -2.08 0.04", "N 1.91 -1.01 0.02", "C 2.17 0.34 0.08", "H 3.27 -2.22 1.05", "H 2.41 -2.99 -0.32", "H 3.69 -1.83 -0.67", "H 3.17 0.72 0.02", "H 0.73 2.02 0.00", "H -1.91 -0.69 -0.39", "H -1.78 0.43 1.01", "H -1.65 1.03 -0.69", "Ti -0.33 0.10 -3.65", "Ti 2.27 -1.40 -3.65", "Ti 2.27 1.60 -3.62", "O 3.99 -1.39 -2.64", "O -1.18 1.59 -2.64", "H 6.47 0.12 -1.59", "O -1.18 -1.39 -2.62", "O 1.40 -2.88 -2.62", "H 4.05 -4.44 -1.59", "N 0.54 -1.39 -4.87", "N 0.55 1.59 -4.87", "N 3.12 0.10 -4.87", "O 1.40 3.08 -2.63", "O 3.98 1.59 -2.63", "O 6.57 0.10 -2.54", "H -1.23 -4.46 -1.58", "O 3.99 -4.38 -2.54", "Ti -2.87 1.67 -3.68", "Ti 1.40 0.10 -6.07", "Ti 4.89 -2.81 -3.68", "O -1.19 -4.39 -2.54", "Ti -0.28 -2.81 -3.68", "Ti -2.86 -1.47 -3.68", "Ti 4.77 0.11 -3.70"]}, "run_times": ["the ground state of a slab in VASP, in PBEsol and then RPBE and then r²SCAN (127 atoms): 3,850 s on 16 vCPUs (AMD EPYC).", "a core hole of a slab in VASP, in PBEsol and then RPBE and then r²SCAN, 5 runs (127 atoms): 2,734 to 4,828 s each on 16 vCPUs (AMD EPYC, Intel Xeon)."]}